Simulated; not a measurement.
{"formula": "Ba2IrF8", "space_group": "C2/m", "property": "electronic permittivity and Born charges", "method": {"name": "HSE06 perturbation theory, with the ions held, on the structure from r²SCAN, in its magnetic order and averaged over that order's domains", "program": "dft", "known_error": "In our tests of HSE06 on 15 magnetic insulators, beside four in which it gave no value or didn't finish, the electronic permittivity was typically 6% from the measured one, and no crystal's mean error was much over 10%, except in two compounds of Eu, whose values were 20 and 51% too high, but no tested crystal had a moment on a 4d or 5d metal."}, "notes": ["The indices and the reflectance, at normal incidence, hold well below the gap and above the vibrations, and the polarisability is by Clausius and Mossotti's relation. A single permittivity is a mean over directions, and the single index and the reflectance follow from the mean electronic permittivity. The principal indices are listed lowest first, and the birefringence is their spread.", "Tensors have x along a and y in the plane of a and b, and a Born tensor is that of the atom at its site's listed position, with a row for each direction of the field. An element's sites are numbered in the structure's order.", "The values leave out spin–orbit coupling.", "The remaining notes are on the crystal's structure and ground state.", "The magnetic orders were compared without spin–orbit coupling, which is strong on Ir, and can change which is lowest.", "r²SCAN can choose the wrong magnetic order, or give one to a crystal that really has none."], "caution": "Some of these results are doubtful; see the notes after them.", "structure": {"cell": {"a": 10.709, "b": 8.011, "c": 4.929, "beta": 109.76}, "sites": [["Ba", "4i", 0.3355, 0, 0.6393], ["Ir", "2a", 0, 0, 0], ["F", "4i", 0.1099, 0, 0.765], ["F", "4i", 0.411, 0, 0.1932], ["F", "8j", 0.1195, 0.1693, 0.2427]], "relaxed_in": "r²SCAN", "starting_structure": "a calculated one from the Alexandria database"}, "values": {"electronic_permittivity": 2.27, "refractive_index": 1.51, "principal_refractive_indices": [1.472, 1.52, 1.532], "birefringence": 0.06, "reflectance_below_the_gap": 0.041, "electronic_polarisability_Å3_per_formula_unit": 14.2, "electronic_permittivity_tensor": [[2.35, 0, 0], [0, 2.17, 0], [0, 0, 2.31]], "born_charges_e": [{"site": "Ba", "mean": 2.71, "tensor": [[2.93, 0, 0.09], [0, 2.35, 0], [-0.02, 0, 2.85]]}, {"site": "Ir", "mean": 3.51, "tensor": [[3.79, 0, -0.24], [0, 3.11, 0], [-0.03, 0, 3.62]]}, {"site": "F1", "mean": -1.03, "tensor": [[-1.75, 0, 0.75], [0, -0.43, 0], [0.81, 0, -0.91]]}, {"site": "F2", "mean": -1.28, "tensor": [[-1.46, 0, 0.12], [0, -0.75, 0], [0.18, 0, -1.65]]}, {"site": "F3", "mean": -1.08, "tensor": [[-0.81, -0.37, -0.42], [-0.4, -1.37, -0.54], [-0.48, -0.5, -1.05]]}]}, "ground_state": {"method": "r²SCAN", "program": "dft", "energy_above_hull_meV_per_atom": 49, "magnetic_order": "antiferromagnetic"}, "notes_on_the_results": {"notes": ["Where the gap without exact exchange is narrow or closed, as it is here, HSE06's electronic permittivity can be far off.", "The structure's stability wasn't tested in HSE06. In r²SCAN a vibration at Γ is imaginary, at 525i cm⁻¹.", "The remaining notes are on the crystal's structure and ground state.", "Without a U, the gap in r²SCAN of a compound with moments on an open d shell can be several times too narrow."]}, "run_times": {"this_property": ["HSE06 single point (22 atoms, 36 k-points, spin-polarised): 2.1 min on 16 vCPUs (Intel Xeon).", "HSE06 DFPT permittivity and Born charges with their ground state (22 atoms, 36 k-points, further k-points of its own for the field's response, spin-polarised): 20 min on 32 vCPUs (Intel Xeon).", "Together these used 11 vCPU-hours."]}}